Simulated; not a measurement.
{"material": "amorphous Ge₄₁Te₅₉", "nominal_atomic_percent": {"Ge": 41.0, "Te": 59.0}, "how_its_cells_were_made": "A learned potential (a NEP) cooled 6 melts of about 100 atoms (starting temperature 1200 K) at 0.7 to 6.3 K/ps, under 0.3 GPa, and another, PET-MAD, annealed them. VASP, in r²SCAN+rVV10 without spin, then relaxed each glass's atoms and volume at 0 K. The melts were cooled under a load, which was chosen to bring six trial glasses near their measured densities. So fast a quench leaves more disorder than a real glass has, and the composition may really crystallise or unmix.", "remarks": ["Some of these results are doubtful; see the notes after them."], "cell": "Number 3 of 5. One cell's values scatter about the glass's.", "atoms_in_the_cell": {"Ge": 41, "Te": 59}, "structure": {"method": "A learned potential's quench, last relaxed in r²SCAN+rVV10 by our DFT code.", "cubic_cell_side_angstrom": 14.717, "positions_angstrom": {"Ge": [[10.94, 7.11, 14.15], [1.77, 7.89, 5.96], [8.2, 0.36, 4.21], [9.09, 4.08, 1.91], [6.76, 8.96, 10.14], [1.81, 10.37, 5.84], [10.89, 3.35, 8.74], [10.85, 1.25, 11.67], [8.69, 11.75, 10.67], [3.33, 9.53, 10.74], [3.62, 13.62, 9.6], [10.77, 5.6, 7.46], [6.77, 12.69, 6.44], [5.06, 11.39, 3.21], [8.7, 6.99, 7.51], [13.34, 14.25, 3.3], [10.94, 11.37, 1.41], [12.82, 8.48, 6.16], [5.8, 1.24, 12.9], [8.81, 4.34, 4.43], [0.58, 2.12, 5.32], [11.95, 0.76, 0.63], [11.43, 10.69, 8.75], [0.18, 1.0, 1.79], [3.43, 11.85, 13.72], [11.65, 7.33, 3.02], [7.06, 10.62, 0.23], [8.69, 14.61, 0.21], [5.04, 5.55, 6.42], [7.72, 4.7, 13.44], [3.73, 3.14, 9.3], [0.38, 10.06, 9.34], [2.6, 2.95, 4.05], [0.47, 6.71, 0.1], [5.57, 1.43, 7.0], [9.37, 14.69, 8.14], [1.47, 4.99, 3.11], [14.61, 1.95, 9.83], [2.49, 2.52, 13.36], [3.29, 9.49, 0.15], [8.21, 8.12, 11.9]], "Te": [[7.49, 5.48, 9.29], [12.22, 9.14, 0.73], [1.47, 12.82, 0.55], [1.58, 7.07, 8.46], [14.57, 14.34, 5.6], [4.67, 7.74, 9.2], [8.71, 9.81, 8.46], [0.02, 13.99, 11.81], [5.31, 12.76, 0.71], [3.76, 7.03, 4.55], [14.02, 3.18, 3.16], [10.91, 13.13, 9.88], [5.66, 3.68, 12.04], [2.88, 0.92, 7.92], [8.57, 11.24, 2.47], [10.03, 2.28, 14.16], [12.87, 10.01, 10.9], [3.43, 7.64, 12.86], [9.57, 6.03, 11.1], [5.39, 14.34, 4.96], [12.51, 3.44, 10.88], [5.59, 10.34, 6.18], [5.58, 10.89, 11.44], [0.65, 7.57, 12.38], [5.93, 1.48, 0.85], [9.3, 6.8, 1.67], [11.3, 4.94, 4.99], [8.91, 2.25, 10.07], [8.38, 2.36, 6.12], [14.39, 7.04, 4.63], [11.01, 13.16, 14.16], [10.65, 9.09, 4.9], [9.69, 10.12, 12.66], [6.63, 7.17, 13.71], [14.47, 11.71, 13.36], [2.34, 4.58, 7.37], [12.43, 7.31, 8.47], [1.23, 8.72, 1.63], [5.06, 3.26, 4.86], [1.65, 3.72, 11.01], [2.26, 11.48, 3.54], [9.26, 13.03, 5.68], [14.61, 1.77, 13.98], [14.22, 3.38, 7.45], [5.37, 9.05, 1.83], [12.9, 5.45, 0.4], [2.34, 4.91, 0.57], [6.77, 13.78, 8.8], [3.5, 0.09, 12.24], [11.97, 1.49, 7.27], [14.03, 10.81, 6.81], [7.46, 6.53, 5.23], [7.84, 14.34, 12.35], [12.98, 11.71, 3.06], [6.46, 4.2, 1.23], [2.67, 0.81, 2.55], [3.45, 11.26, 7.73], [0.82, 12.79, 9.31], [11.03, 0.82, 3.21]]}}, "density": {"method": "The volume that VASP's r²SCAN+rVV10 gave after the learned potential's quench.", "known_error": "It was about 4% under the measured density in 32 chalcogenide glasses and films.", "g_per_cm3": 5.47}, "thermal_conductivity": {"method": "Calculated by the harmonic theory of Allen and Feldman, in r²SCAN+rVV10 without spin, by our plane-wave PAW DFT code. That relaxed the cell's atoms again at its volume, to 0.003 eV/Å, and found its force constants by perturbation theory, at 300 eV and Γ. They were interpolated to 4×4×4 wavevectors. The long-ranged forces of the Born charges are left out in this cell, where the filled and empty levels at that k-point, which may be a defect's, lie within 0.5 eV, and the levels there are smeared by 0.05 eV. A mode's diffusivity sums its couplings to the others by the heat flux, and we gave that sum's delta function a Gaussian's standard deviation of 0.3 meV, which is four spacings of the lower half of the modes. The modes have Bose–Einstein statistics, and the structure is frozen at every temperature. Anharmonicity, the long free paths of sound waves, any electrons' heat and a film's interfaces are left out.", "known_error": "It usually reads low, and it failed its check on changes. For about 35 chalcogenide glasses and films at room temperature, it gave a median of about 0.75 of the measured value, and 0.6 to 1.15 for eight in ten. Most bulk selenides read about 0.7, as did Ge₂Sb₂Te₅, the best-measured film, while one laboratory's films and two Te-rich glasses mostly read high. It followed the changes among bulk Ge–Ga–Se glasses, but among like tellurides it did worse than assuming none. Other temperatures are unchecked, and many such glasses soften or crystallise below 600 K.", "at_300_k_w_per_m_k": 0.152, "along_x_y_and_z_at_300_k_w_per_m_k": [0.172, 0.142, 0.141], "by_temperature_w_per_m_k": {"100 K": 0.142, "150 K": 0.148, "200 K": 0.15, "250 K": 0.151, "300 K": 0.152, "400 K": 0.152, "500 K": 0.153, "600 K": 0.153}}, "notes_on_the_results": {"remarks": ["4 of the 6 melts showed Bragg peaks at first, and ended amorphous only when cooled again, faster.", "1 of the 6 melts ended with crystallites or stacked layers, and is left out."]}, "run_times": ["r²SCAN+rVV10 relaxation, perturbation theory and Allen–Feldman sums in our DFT code (100 atoms): 1,062 s on 16 vCPUs (AMD EPYC)."]}